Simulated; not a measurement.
{"formula": "Ba2ZnO3", "space_group": "C2/c", "property": "point defect", "of": {"defect": "N on O's site", "site": ["O", "4e", 0, 0.4063, 0.25]}, "method": {"name": "r²SCAN supercell at one k-point, searched from several starting structures in PBEsol, relaxed in VASP, given its energies by single points in our DFT code, corrected for its size, and set against HSE06's band edges", "program": "VASP 6.6.1 for the supercells' structures, with our DFT code for their energies, our DFT code for the band edges and the permittivity, and pydefect 0.10.1 for the correction", "known_error": "Twenty-four acceptors' levels were 0.26 eV from measured ones on average, and mostly too deep; formation energies were 0.5 eV off for Schottky and Frenkel pairs, nearly all in halides, and a like calculation of neutral oxygen vacancies was 0.8 eV off. All those tests but the oxygen vacancies' had VASP's energies for the supercells, and not our DFT code's. The cells weren't relaxed again in our DFT code, which would usually change the energies only slightly. A capture's relaxation and emission peak are more sensitive to that."}, "notes": ["Each charge's spin was chosen in PBEsol, at a k-point that splits degenerate levels, so a higher one may be the true one. Only the nearest neighbours are listed, so longer bonds may be left out. HSE06 often makes so wide a gap too narrow, by a few tenths of an eV or, in the widest, by over 2 eV, so levels may lie further from one edge or both than is given, and one just inside the true gap may be missed. The edges' error also passes into the formation energies of charged states, and of those with a shallow or localised carrier.", "The remaining notes are on the crystal's structure and ground state.", "The gap in r²SCAN is typically 20 to 30% too narrow, by our tests."], "structure": {"cell": {"a": 5.849, "b": 11.374, "c": 12.585, "beta": 93.29}, "sites": [["Ba", "8f", 0.2336, 0.2051, 0.3474], ["Ba", "8f", 0.2409, 0.1037, 0.925], ["Zn", "8f", 0.2294, 0.4983, 0.8362], ["O", "4e", 0, 0.003, 0.25], ["O", "4e", 0, 0.4063, 0.25], ["O", "8f", 0.1818, 0.3297, 0.8669], ["O", "8f", 0.2271, 0.0985, 0.5352]], "relaxed_in": "r²SCAN", "starting_structure": "a measured one from the Crystallography Open Database"}, "values": {"host_band_gap_eV": 4.41, "stable_charges": null, "transition_levels": [{"charges": "+1/0", "above_valence_band_eV": null, "below_conduction_band_eV": null}, {"charges": "0/-1", "above_valence_band_eV": 2.07, "below_conduction_band_eV": 2.34}], "formation_energy_with_fermi_level_at_valence_band_top_eV": {"+1": null, "0": 2.19, "-1": 4.26}, "formation_energy_with_fermi_level_in_mid_gap_eV": 2.06, "growth_for_these_energies": {"favours_the_defect": "most", "chemical_potentials_from_elements_at_0_K_eV": {"N": -1.03, "O": -3.62}, "in_equilibrium_with": ["N₂ gas at 1000 K and 1 bar", "solid BaO from the Materials Project", "solid BaZn₁₃ from the Materials Project"]}, "unpaired_electrons": {"+1": null, "0": 1, "-1": 0}, "capture_of_a_carrier": {"charge_before": 0, "captures": "electron", "zero_phonon_line_eV": 2.34, "relaxation_energy_eV": 0.7, "mean_phonon_energy_meV": 45, "huang_rhys_factor": 15.5, "classical_barrier_to_nonradiative_capture_eV": 0.97, "emission_peak_if_radiative_eV": 1.64, "emission_width_at_300_K_eV": 0.5}}, "ground_state": {"method": "r²SCAN", "program": "our DFT code", "energy_above_hull_meV_per_atom": 0, "magnetic_order": "none"}, "notes_on_the_results": {"notes": ["Charges from +1 to −1 were calculated, in a supercell of 72 atoms whose images lie 10.5 Å apart. There, at one mean-value k-point, away from Γ, VASP relaxed ten defect structures with PBEsol, and then, with r²SCAN, the best at each charge that the defect held. A relaxation stops, often at its first step in the second functional, once it is predicted to gain under 4 meV more in the first or 8 meV in the second, and that gain is counted. One that runs out of steps may have up to 50 meV left. The size correction (after Kumagai and Oba) uses a static permittivity of 17 to 22 by axis. Of three sites it is on the one that is lowest at a charge of −1, by 0.11 and 0.37 eV in PBEsol. Its other charges were started only there, and on another site its levels may differ. Of the four sites that O has, only three were calculated.", "Aligned by the mean electrostatic potential, HSE06's valence-band top lies 0.81 eV below r²SCAN's, and its conduction-band bottom 0.21 eV above r²SCAN's, whose gap is 3.39 eV with the supercell's settings. Unless it is said below, a deep level stays put while those edges move, so its depth changes by that edge's shift.", "The formation energies and levels are from single points in our DFT code with r²SCAN, at the same k-point, on the structures that VASP relaxed: the perfect cell's and the defect's at charges of +1, 0 and −1. The elements' energies are our DFT code's too, as the chemical potentials are. The structures, the spins, the orbitals that decide which states count and the relaxation that follows a capture are VASP's. So are r²SCAN's own gap and band edges above.", "At a charge of −1, it has 2 Zn at 1.95 Å and 4 Ba at 2.74 to 2.82 Å, where O had 2 Zn at 2.00 Å and 4 Ba at 2.75 to 2.90 Å. At a charge of 0, with one unpaired electron and 76% of the atoms' spin on one N, it has 2 Zn at 1.97 Å and 4 Ba at 2.77 to 2.97 Å, where O had 2 Zn at 2.00 Å and 4 Ba at 2.75 to 2.90 Å. At a charge of +1, with two unpaired electrons and 52% of the atoms' spin on one N, it has 2 Zn at 1.99 Å and 4 Ba at 2.83 to 3.01 Å, where O had 2 Zn at 2.00 Å and 4 Ba at 2.75 to 2.90 Å.", "At a charge of 0 the defect can capture an electron from the conduction-band bottom, which frees 2.34 eV. The atoms then move, by 2.2 amu^½ Å in mass-weighted distance, and give 0.70 eV to phonons, so the emission peaks at 1.64 eV. Of that relaxation, 0.32 eV is the correction for the cell's size, mostly for the ions' polarisation beyond it. The motion and its forces are only those within the cell. By the forces that set off that motion, the phonons' mean energy is 45 meV, and so the Huang–Rhys factor is 15. That makes the band 0.42 eV wide at half its height in the cold, and 0.50 eV at 300 K. The two states' parabolas cross 0.97 eV up, which is the classical barrier to capture without light. Any error in HSE06's gap passes into these energies. Stiff modes rule the phonons' mean energy, so the Huang–Rhys factor is a lower bound. In our tests in GaN, this method's emission peaks were 0.15 to 0.9 eV too low.", "This method gives each carrier all of its band edge's move from r²SCAN to HSE06, or none of it, though a carrier may really take a part. Carriers that several atoms near the defect share are given none, which may leave the calculated state too low at a charge of +1 and 0. So the energy at a charge of +1 turns on that, and isn't settled. That leaves the list of stable charges and the level (+1/0) unsettled.", "N₂ and O₂ are taken as no richer than at 1000 K and 1 bar, and all else is at 0 K. With the Fermi level less than 0.15 eV below the conduction-band bottom its energy is below zero, so it would form until it had pushed the Fermi level back.", "With two or more holes, this defect may have a lower structure than the search found, since the atoms around it can then bond or move in more ways than were tried. So the values that this is likeliest to change aren't given, and the others are for the structures that were found."]}, "run_times": {"this_property": ["Our DFT code, r²SCAN single point, 5 runs: from 13 s (24 atoms, 24 k-points) to 87 s (72 atoms, 1 k-point, spin-polarised) on 4 vCPUs, summing to 4.2 min.", "Our DFT code, HSE06 single point with band energies (24 atoms, 20 k-points, bands at 1 k-point): 2.6 min on 16 vCPUs (AMD EPYC).", "Our DFT code, r²SCAN single point with band energies (24 atoms, 50 k-points, bands at 4 k-points): 10 s on 16 vCPUs (AMD EPYC).", "Our DFT code, r²SCAN DFPT Γ-point phonons, permittivity and Born charges with their ground state (24 atoms, 24 k-points, further k-points of its own for the field's response): 72 s on 16 vCPUs (AMD EPYC).", "pydefect, finite-size charge corrections, 11 runs: 2 to 3 s each on 4 vCPUs (AMD EPYC), summing to 23 s.", "Its runs, timed or not, include those on the perfect crystal, and any on an element, but not those behind its hull of competing phases."]}}